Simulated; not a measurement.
{"formula": "Mg2Ni2RhZn5", "space_group": "P4/mbm", "property": "electric field gradients and quadrupole couplings", "method": {"name": "r²SCAN", "program": "our DFT code", "known_error": "In our tests on 74 crystals, 83 quadrupole couplings of various elements lay typically 10% from the measured ones, and within 25% four times in five, though small ones can be far off."}, "notes": ["The gradients are for atoms at rest. Vzz is the tensor's principal value of largest size. A coupling is the size of eQVzz/h, for the isotope's tabulated quadrupole moment Q (Stone, IAEA, INDC(NDS)-0833, 2021). A site's number counts its element's sites in the structure's order.", "The gradient at Ni is less sure than the known error says. In our repeats of gradients over 0.3 × 10²¹ V/m² that passed our other checks, our DFT code's and VASP's sizes differed by over a quarter at 17 of 48 sites of Ni and 12 of 44 of Ir, against 4% of all others."], "caution": "Some of these results are doubtful; see the notes after them.", "structure": {"cell": {"a": 8.613, "c": 3.797}, "sites": [["Mg", "4g", 0.1769, 0.6769, 0], ["Ni", "4g", 0.3826, 0.8826, 0], ["Rh", "2a", 0, 0, 0], ["Zn", "2c", 0, 0.5, 0.5], ["Zn", "8j", 0.0684, 0.2024, 0.5]], "relaxed_in": "r²SCAN", "starting_structure": "a calculated one from the Alexandria database"}, "values": {"sites": {"Mg": {"Vzz_1e21_V_per_m2": -2.31, "asymmetry": 0.86, "isotope": "25Mg", "quadrupole_coupling_size_MHz": 11.1, "highest_NQR_line_MHz": 3.0}, "Ni": {"Vzz_1e21_V_per_m2": -1.3, "asymmetry": 0.37, "isotope": "61Ni", "quadrupole_coupling_size_MHz": 5.09, "highest_NQR_line_MHz": 2.6}, "Rh": {"Vzz_1e21_V_per_m2": 1.28, "asymmetry": 0.0}, "Zn1": {"Vzz_1e21_V_per_m2": 7.74, "asymmetry": 0.74, "Vzz_axis": "at right angles to c", "isotope": "67Zn", "quadrupole_coupling_size_MHz": 22.8, "highest_NQR_line_MHz": 6.3}, "Zn2": {"Vzz_1e21_V_per_m2": 6.39, "asymmetry": 0.23, "Vzz_axis": "at right angles to c", "isotope": "67Zn", "quadrupole_coupling_size_MHz": 18.9, "highest_NQR_line_MHz": 5.6}}}, "ground_state": {"method": "r²SCAN", "program": "our DFT code", "energy_above_hull_meV_per_atom": 65, "magnetic_order": "none"}, "notes_on_the_results": {"notes": ["At Mg, Ni and Rh, a coarser mesh of k-points may change the gradient by up to a quarter, or by 0.04 × 10²¹ V/m² where it is small.", "Where the asymmetry is near 1, Vzz's sign and axis say little."]}, "run_times": {"this_property": ["Our DFT code, r²SCAN single point with electric field gradients (20 atoms, 704 k-points): 32 s on 16 vCPUs (AMD EPYC).", "Our DFT code, r²SCAN single point with electric field gradients (20 atoms, 288 k-points): 86 s on 4 vCPUs (Intel Xeon).", "Together these used 14 vCPU-minutes."]}}